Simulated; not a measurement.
{"step": "RuH(PF3)* → RuH* + PF3*", "face": "Ru(0001)", "about": "Part of a network of reactions for the thermal atomic layer deposition of Ru on itself. The slab was cut from the crystal at rev-vdW-DF2's lattice (a = 2.711, c = 4.276 Å), and is 6.4 Å thick, with its lowest 50% of atoms held. In rev-vdW-DF2's tests of this slab with Cl, CO and an adatom, a finer k-mesh than the energies' moved an energy of adsorption by up to 0.01 eV (0.5%), a wider cell (where the site was the same) by 0.01 eV (0.6%), and more held layers by 0.07 eV (3.3%), where the percentages are of those energies' mean size.", "method": "Plane-wave PAW DFT in our DFT code. rev-vdW-DF2 made the structures and vibrations, from starts that learned potentials proposed, and r²SCAN+rVV10, optB88-vdW and RPBE are single points on those structures. optB88-vdW is close kin to rev-vdW-DF2, so their agreement shows little, and RPBE has no dispersion, so it binds large fragments too weakly. A star marks what is adsorbed. Each fragment is alone in its cell on a clean face, where a film that grows is crowded and rough. Energies are electronic, with no zero-point energy unless they say so. The slab is Ru64, with its lowest 32 atoms held, in a cell of 1.02 nm² by 22.5 Å, with a dipole correction. Its k-mesh is 2×2 shifted for structures and 3×3 shifted for energies, which are extrapolated from a Gaussian smearing of 0.2 eV. Each energy had a search for lower electronic states. rev-vdW-DF2's also tested for a magnet, and the other methods have spin only where it found one. Wavenumbers are with the slab held still, so by the reduced mass the stretch of a bond to one of its atoms is too low, by up to about half where that atom is much the lighter. Reactants and products are each at their lowest found, and apart, from runs that aren't among those timed here. Atoms count as bonded within 1.22 times the sum of their covalent radii plus 0.1 Å, and hollows of different stacking aren't told apart.", "search": "The learned potential PET-MAD began 18 scans and 40 guesses with the bonds half made, and refined the lowest, which it also tried at 24 other places. Another learned potential climbed from 32 copies of the lowest tops. A second search began from a low pose of RuH(PF3)* that DFT had relaxed, and DFT also tried pulling that apart. DFT tried 3 of the lowest paths, and a lower one may exist. Moves between sites and conformers are taken to be faster than the step. One calculator jumped between all these structures, which is the likely cause of any warning on its trajectory's energy.", "known_errors": ["Against 15 barriers of small molecules on Ru, Rh, Ir and NiAl, derived from measurements (three are those of functionals that match molecular beams, one of them RPBE), the mean absolute error was 0.41 eV (46% of the mean size) in rev-vdW-DF2, 0.50 (55%) in r²SCAN+rVV10, 0.35 (39%) in optB88-vdW and 0.16 (18%) in RPBE. On average rev-vdW-DF2 put the 7 from the gas 0.56 eV (77%) too low, the 5 splittings on the surface 0.29 eV (31%) too low and the 3 recombinations 0.28 eV (22%) too high. In rev-vdW-DF2, 29 differences between them of over 0.2 eV (0.87 on average) were 58% off, and 86% had the right sign. So rev-vdW-DF2 missed our pass mark (0.2 eV and 25%, with differences under 50% off and 85% right in sign). RPBE met it. Trends between faces are barely tested. No measured case had a halogen, a precursor or a large ligand, or was on Mo or a silicide.", "In all 26 whole reactions that were checked against tabulated enthalpies (of metal halides, carbonyls and RuO₄), all four methods put the way from the gaseous precursor to the film too far uphill, by a mean 1.6 to 1.9 eV a molecule (47% to 57% of the mean size). Their spread doesn't show this error, and how it's shared among the steps is unknown.", "A random 162 steps were searched again on PET-MAD alone, about three times as hard and from another seed. In rev-vdW-DF2 its top was over 0.1 eV lower (about 14% of a typical barrier) in 24, and that much higher in 11. Only 10 of the lower ones were converged saddles that lead to the products, and those were at most 0.5 eV lower.", "As a test of the program alone, VASP made r²SCAN+rVV10 single points on the same structures for 1099 steps of smaller fragments without spin. Its barriers differed from our DFT code's by a mean 0.004 eV (0.6% of their mean size), and by at most 0.03."], "outcome": "The top is a saddle that was converged on DFT's forces, with a negative curvature along its mode. DFT relaxations from its two sides gave the structures before and after it. Those could stop at 0.05 eV/Å, so either may be a shelf and no true minimum. The saddle's mode hardly changes the reacting Ru–F distance, so it's mainly another motion, such as a turn, a slide or an approach to the slab.", "top_above_the_reactants_eV": {"rev-vdW-DF2": 0.5, "r²SCAN+rVV10": 0.58, "optB88-vdW": 0.49, "RPBE": 0.46, "range": "0.12 eV, 24% of their mean size (0.09 eV without RPBE)"}, "reaction_energy_eV": {"rev-vdW-DF2": 0.02, "r²SCAN+rVV10": 0.06, "optB88-vdW": 0.02, "RPBE": -0.07, "range": "0.13 eV, of values near zero (0.04 eV without RPBE)", "signs": "differ, but only by RPBE's"}, "rates": {"about": "By transition-state theory, at kT/h over the highest in free energy of the top and the two sides, with no tunnelling, diffusion or count of equivalent paths. Where two fragments meet, a constant is per site, and is to be multiplied by both coverages. The adsorbate's atoms vibrate harmonically on a rigid slab, with imaginary modes and those under 50 cm⁻¹ raised to that, which understates the entropy of what is loosely bound.", "°C": [200, 300, 400], "forward": {"rev-vdW-DF2_zero_point_change_to_the_top_eV": -0.01, "rev-vdW-DF2_prefactor_over_the_top_at_300_°C_per_s": "2.1e+12", "log10_rate_constant_per_s": {"rev-vdW-DF2": [7.1, 8.0, 8.7], "r²SCAN+rVV10": [6.3, 7.3, 8.1], "optB88-vdW": [7.3, 8.1, 8.8], "RPBE": [7.5, 8.4, 9.0], "range": [1.2, 1.1, 0.9], "range_without_RPBE": [1.0, 0.8, 0.7]}}, "backward": {"rev-vdW-DF2_zero_point_change_to_the_top_eV": -0.02, "rev-vdW-DF2_prefactor_over_the_top_at_300_°C_per_s": "1.6e+12", "log10_rate_constant_per_s": {"rev-vdW-DF2": [7.3, 8.1, 8.8], "r²SCAN+rVV10": [6.8, 7.8, 8.4], "optB88-vdW": [7.4, 8.3, 8.9], "RPBE": [6.7, 7.7, 8.4], "range": [0.7, 0.6, 0.5], "range_without_RPBE": [0.6, 0.5, 0.5]}}}, "in_rev-vdW-DF2": {"apart": {"RuH(PF3)*": "Ru to 3 Ru; P to 1 Ru; H to 1 Ru", "RuH*": "Ru to 3 Ru; H to 1 Ru", "PF3*": "P to 1 Ru"}, "along_the_path": {"before": {"eV_against_the_top_on_the_structures_mesh": -0.15, "parting_Ru1–F4_Å": 2.38, "bonded": "Ru to 4 Ru; P to 1 Ru; H to 1 Ru"}, "top": {"eV_against_the_top_on_the_structures_mesh": 0.0, "parting_Ru1–F4_Å": 2.27, "bonded": "Ru to 3 Ru; P to 1 Ru; H to 1 Ru"}, "after": {"eV_against_the_top_on_the_structures_mesh": -0.45, "parting_Ru1–F4_Å": 3.27, "bonded": "Ru to 3 Ru; P to 1 Ru; H to 1 Ru"}}, "at_the_top": {"bonds_to_the_slab_Å": {"Ru1–Ru(s)": [2.3, 2.57, 2.74], "P3–Ru(s)": [2.17], "H6–Ru(s)": [1.94]}, "own_bonds_Å": {"F2–P3": 1.58, "Ru1–F4": 2.27, "P3–F4": 1.69, "P3–F5": 1.58, "Ru1–H6": 1.69}, "bader_charge_e": -0.18, "bader_charges_e": {"Ru1": 0.23, "F2": -0.8, "P3": 2.18, "F4": -0.78, "F5": -0.8, "H6": -0.21}, "work_function_eV": {"clean": 5.3, "with_it": 5.02}, "d_band_centre_of_the_bonded_atoms_when_clean_eV": -1.46, "largest_move_of_a_slab_atom_Å": 0.13, "wavenumbers_cm-1": "38i 27 54 89 125 187 197 207 227 313 334 356 486 548 800 808 871 1487", "structure_Å": "Ru1 0.00 0.00 1.99; F2 4.22 -0.47 3.13; P3 3.11 -1.22 2.29; F4 1.85 -0.55 3.18; F5 3.12 -2.56 3.14; H6 -1.62 0.37 1.67; Ru(s) -1.10 1.26 0.04; Ru(s) 0.27 -1.24 0.06; Ru(s) 1.54 1.20 0.07; Ru(s) 2.97 -1.18 0.13"}}, "doubts": ["Some of these results are doubtful; see the notes after them."], "notes_on_the_results": {"doubts": ["RuH(PF3)* has a ligand that touches its Ru only by another atom than the usual P, which is 3.30 Å away.", "RuH(PF3)* is 0.31 eV higher in rev-vdW-DF2 in the lowest pose found with no bond past the usual limit."]}, "run_times": ["a search for a fragment's poses with the learned potential PET-MAD (70 atoms): 738 s on 16 vCPUs (AMD EPYC).", "a search for a step's saddles with the learned potential PET-MAD, 2 runs (70 atoms): 662 to 1,254 s each on 16 vCPUs (AMD EPYC, Intel Xeon).", "rev-vdW-DF2 search for a saddle and its ends in our DFT code, with the learned potential PET-MAD choosing the steps, 6 runs (70 atoms): 238 to 4,188 s each on 16 vCPUs (AMD EPYC, Intel Xeon).", "rev-vdW-DF2 relaxation of a slab in our DFT code (64 atoms): 29 s on 16 vCPUs (AMD EPYC).", "rev-vdW-DF2 single point on a slab in our DFT code, with a search for lower electronic states, 3 runs (64 to 70 atoms): 16 to 314 s each on 16 vCPUs (AMD EPYC).", "r²SCAN+rVV10 single point on a slab in our DFT code, with a search for lower electronic states, 2 runs (64 to 70 atoms): 130 to 139 s each on 16 vCPUs (AMD EPYC).", "optB88-vdW single point on a slab in our DFT code, with a search for lower electronic states, 2 runs (64 to 70 atoms): 32 to 50 s each on 16 vCPUs (AMD EPYC).", "RPBE single point on a slab in our DFT code, with a search for lower electronic states, 2 runs (64 to 70 atoms): 24 to 77 s each on 16 vCPUs (AMD EPYC).", "searches for saddles and their ends with a learned potential, and not DFT (70 atoms): 15 s on one shared H100.", "rev-vdW-DF2 force constants of an adsorbate by finite differences in our DFT code (70 atoms): 387 s on 16 vCPUs (AMD EPYC)."]}